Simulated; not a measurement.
{"formula": "Sr2Pt(OH)8", "space_group": "P2_1/c", "property": "large polarons", "method": {"name": "r²SCAN, by Fröhlich's model and Feynman's solution of it, from the band masses, the Born charges and the vibrations at Γ", "program": "dft", "known_error": "In our tests on six simple semiconductors and halides, the electrons' coupling lay within 20% of the value that follows from measurements in five (listed by Devreese, arXiv:cond-mat/0004497) and was half of it in CuCl (whose measured phonon we took from memory), and holes, edges of d or f bands and compounds of Pb, Bi or Po weren't tested."}, "notes": ["Spin–orbit coupling is left out. Where an edge is made of the levels of Pt, other than s levels, it can change that carrier's mass severalfold, and the other values change with the mass.", "Masses are in electron masses, at the polar phonons' energy from each band edge, and α is the Fröhlich coupling. The model leaves out short-range forces, which can trap a carrier whatever its α.", "Here k is in the reciprocal vectors of the cell that is given.", "The remaining notes are on the crystal's structure and ground state.", "In our tests on compounds of Rh, Ir, Pd, Pt or Au with oxygen or a halogen, the gap in r²SCAN was typically 30 to 50% narrower than HSE06's, which may itself be too wide."], "caution": "Some of these results are doubtful; see the notes after them.", "structure": {"cell": {"a": 5.973, "b": 11.013, "c": 5.987, "beta": 113.07}, "sites": [["Sr", "4e", 0.2726, 0.1277, 0.6049], ["Pt", "2a", 0, 0, 0], ["O", "4e", 0.0173, 0.1691, 0.8747], ["O", "4e", 0.118, 0.5616, 0.2478], ["O", "4e", 0.3471, 0.0263, 0.2354], ["O", "4e", 0.4423, 0.7298, 0.4725], ["H", "4e", 0.1471, 0.6924, 0.734], ["H", "4e", 0.2398, 0.6253, 0.3354], ["H", "4e", 0.3643, 0.7396, 0.0751], ["H", "4e", 0.4106, 0.0872, 0.1586]], "relaxed_in": "r²SCAN", "starting_structure": "a calculated one from the Materials Project"}, "values": {"electron_frohlich_coupling": 7.13, "electron_polaron_binding_meV": null, "electron_polaron_mass_m_e": null, "hole_frohlich_coupling": 11.5, "hole_polaron_binding_meV": null, "hole_polaron_mass_m_e": null, "mean_longitudinal_polar_phonon_meV": 48}, "ground_state": {"method": "r²SCAN", "program": "dft", "energy_above_hull_meV_per_atom": 0, "magnetic_order": "none"}, "notes_on_the_results": {"notes": ["ε∞ is 3.13 and ε₀ is 8.06, and 1/ε∞ − 1/ε₀, as a mean over directions, is 0.194. The longitudinal polar modes that screen most lie between 18 and 118 meV. One mean stands for them only roughly.", "Electrons, at a point near k = (0.48, 0.02, −0.43): the conductivity mass is 2.6, and α uses ⟨√m⟩² = 4.0, over 2 bands. Summed over the polar modes, α is 7.13, and with a mean phonon of 48 meV the length √(ħ/2mω) is 4.5 Å. The polaron is bound by 397 meV, and its mass is 360. With the band's anisotropy, the coupling is taken to add to the polaron's mass as α = 10.43 would in a round band. The bands' mixing, which is left out, would make the polaron heavier. By direction and band, the masses run from about 1.0 to 61 or more, so one mass stands for them only roughly. The polaron's binding and mass count as no value, since so strongly coupled a carrier may well trap itself and hop, which a large polaron's model doesn't describe. Another valley at Γ, 0.13 eV further from the gap, is left out.", "Holes, at the zone-boundary point k = (0.5, 0, 0): the conductivity mass is 7.4, and α uses ⟨√m⟩² = 10. Summed over the polar modes, α is 11.52, and with a mean phonon of 48 meV the length √(ħ/2mω) is 2.8 Å. The polaron is bound by 810 meV, and its mass is 7800. With the band's anisotropy, the coupling is taken to add to the polaron's mass as α = 15.98 would in a round band. By direction and band, the masses run from about 3.0 to 27 or more, so one mass stands for them only roughly. The polaron's binding and mass count as no value, since so strongly coupled a carrier may well trap itself and hop, which a large polaron's model doesn't describe."]}, "run_times": {"this_property": ["r²SCAN DFPT Γ-point phonons, permittivity and Born charges with their ground state (38 atoms, 24 k-points, further k-points of its own for the field's response): 82 s on 16 vCPUs (Intel Xeon).", "r²SCAN single point with band energies, 2 runs (38 atoms, 24 k-points): 33 s (bands at 105 k-points) and 35 s (bands at 393 k-points) on 16 vCPUs.", "r²SCAN single point with band energies, 4 runs (38 atoms, 24 k-points): from 10 s (bands at 5 k-points) to 23 s (bands at 1 k-point) on 4 vCPUs, summing to 56 s.", "Together these used 44 vCPU-minutes."]}}